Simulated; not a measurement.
{"formula": "Sr2ZnGa3", "space_group": "Fmmm", "property": "plasma frequency and Fermi velocity", "method": {"name": "r²SCAN", "program": "The DFT code and BoltzTraP2 26.3.1", "known_error": "In our tests on 28 metals, its plasma frequencies missed the measured ones by 13% in the median and were mostly too high, most of all in the magnets Fe and FeSn, at 1.7 and 2.6 times the measured."}, "notes": ["BoltzTraP2 interpolated the bands from 5792 irreducible k-points. The sums over the Fermi surface are at 300 K, without spin–orbit coupling. The plasma frequency is Drude's, unscreened. All electrons are taken to have one mean free path λ, which isn't calculated. Correlations that make electrons heavier are left out."], "structure": {"cell": {"a": 8.707, "b": 9.377, "c": 15.058}, "sites": [["Sr", "8f", 0.25, 0.25, 0.25], ["Sr", "8h", 0, 0.2476, 0], ["Zn", "8i", 0, 0, 0.1669], ["Ga", "8i", 0, 0, 0.3336], ["Ga", "16n", 0.2489, 0, 0.4172]], "relaxed_in": "r²SCAN", "starting_structure": "a calculated one, made by putting other elements into a structure from the Materials Project or the Crystallography Open Database and relaxing it with the learned potential PET-OMat"}, "values": {"plasma_frequency_eV": 3.71, "rms_fermi_velocity_1e5_m_per_s": 4.72, "resistivity_times_mean_free_path_1e-16_ohm_m2": 19.1, "lowest_plasma_frequency_eV": 2.39, "highest_plasma_frequency_eV": 4.25, "resistivity_times_mean_free_path_along_best_axis_1e-16_ohm_m2": 15.4, "resistivity_times_mean_free_path_along_worst_axis_1e-16_ohm_m2": 33.6}, "ground_state": {"method": "r²SCAN", "program": "dft", "energy_above_hull_meV_per_atom": 17, "magnetic_order": "none"}, "notes_on_the_results": {"notes": ["The plasma frequency is 4.25 eV along c, 4.19 along a and 2.39 along b, with a root mean square of 3.71. On their own k-mesh, these sums have 0.60 states per eV and atom at the Fermi level.", "The resistivity times λ is 15.4 × 10⁻¹⁶ Ω m² along c, 16.1 along a and 33.6 along b, with a harmonic mean of 19.1."]}, "run_times": {"this_property": ["r²SCAN single point with band energies, 13 runs (12 atoms, 144 k-points): from 13 s (bands at 50 k-points) to 91 s (bands at 2,178 k-points) on 16 vCPUs (AMD EPYC), summing to 9.0 min.", "BoltzTraP2, band interpolation and Boltzmann transport, 5 runs (12 atoms, 7 bands): from 3 s (50 irreducible k-points) to 25 s (2,178 irreducible k-points) on 4 vCPUs (Intel Xeon), summing to 44 s.", "BoltzTraP2, band interpolation and Boltzmann transport (12 atoms, 7 bands, 5,792 irreducible k-points): 1.9 min on 32 vCPUs (AMD EPYC).", "Together these used 3.5 vCPU-hours."]}}